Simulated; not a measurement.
{"formula": "Na3Ce3PaS8", "space_group": "R-3m", "property": "relaxed structure and formation energy", "method": {"name": "r²SCAN+rVV10", "program": "dft", "known_error": "On compounds of Pa to Cm in our tests, with or without rVV10, it missed over 50 measured formation enthalpies by 0.07 to 0.08 eV per atom and 147 volumes by 2.2% on average. Its competing phases and elements may have used any of our builds. Put on one zero, their energies agreed within 0.13 meV per atom in nine of ten, but about one magnetic run in fifty ended in another state."}, "notes": ["A learned potential took the relaxation's first steps, and DFT finished it. No distortion of lower symmetry was looked for, except any that an order of spins or orbitals brings, so the crystal may be unstable against one.", "The values with spin–orbit coupling rest on a further run, with no atom moved and the spins started along c. All the others leave it out. With Pa to Cm we haven't tested the coupling's effect on the formation energy against measurement, and it can differ much between functionals and between programs.", "The hull is built from a list of measured and predicted phases of these elements, in the same method. Most of those were relaxed by a learned potential and then loosely by DFT, which in a few left the potential's cell as it was.", "In our tests the cohesive energies of Th to Cm missed by up to 1 eV per atom.", "A label such as S1 counts that element's sites, in the structure's order.", "The formation energy is relative to bcc Na, fcc Ce, tetragonal Pa and orthorhombic S₈.", "Our list of phases has no other structure of this formula, so none was compared.", "Few compounds of Pa have been made, so a missing competing phase is likelier than usual.", "r²SCAN leaves the 4f electron of trivalent Ce at the Fermi level, which can make an insulator a metal. A partly filled 4f shell has several states in r²SCAN, and a calculation can end in one that is up to 0.1 eV per atom above the lowest.", "A partly filled 5f shell has several states in r²SCAN, and a calculation can end in one that is up to 0.1 eV per atom above the lowest, with another gap and another ranking of the magnetic orders.", "The moments on protactinium are the spins alone, without the orbital moment, which opposes the spin and is usually as large or larger. The real moments on protactinium, and their order, may be quite different, or they may vanish.", "Protactinium has no stable isotope, so this crystal is radioactive.", "With spin–orbit coupling a gap in r²SCAN+rVV10 is usually too narrow, so it needn't be nearer the real one than the gap without.", "r²SCAN+rVV10 can choose the wrong magnetic order, or give one to a crystal that really has none.", "The moment on Ce is the spin alone, without the orbital moment, which opposes the spin and is usually larger."], "caution": "Some of these results are doubtful; see the notes after them.", "values": {"formation_energy_eV_per_atom": -2.022, "energy_above_hull_meV_per_atom": 41, "cohesive_energy_eV_per_atom": 5.22, "band_gap_eV": 0.43, "gap_is_direct": true, "least_direct_gap_eV": 0.43, "density_g_per_cm3": 4.17, "volume_Å3_per_atom": 25.92, "magnetic_order": "ferromagnetic", "kind_of_order_is_decided_in_this_method": false, "net_moment_μB_per_formula_unit": 4.0, "formation_energy_with_spin_orbit_eV_per_atom": -2.021, "band_gap_with_spin_orbit_eV": 0.32, "dimensions_of_bonding": 3, "is_polar": false, "nearest_neighbours_Å": {"Pa–S": 2.74, "Ce–S": 2.85, "Na–S": 2.94}, "neighbours": {"Na": "6 S (4 at 2.94 and 2 at 2.95 Å) [NaS₆ octahedron, angles 85 to 95°]", "Ce": "6 S (2 at 2.85 and 4 at 2.87 Å) [CeS₆ octahedron, angles 82 to 98°]", "Pa": "6 S at 2.74 Å [PaS₆ octahedron, angles 87 to 93°]", "S1": "3 Ce at 2.85 Å and 3 Na at 2.95 Å", "S2": "1 Pa at 2.74 Å, 2 Ce at 2.87 Å and 2 Na at 2.94 Å"}, "lowest_mixture_of_other_formulas": [{"formula": "NaCeS2", "space_group": "R-3m", "share_of_atoms": 0.533, "formation_energy_eV_per_atom": -2.076, "structure_is_from": "the Materials Project"}, {"formula": "Ce2PaS5", "space_group": "Pnma", "share_of_atoms": 0.267, "formation_energy_eV_per_atom": -2.277, "structure_is_by_analogy": true}, {"formula": "Na2PaS3", "space_group": "C2/m", "share_of_atoms": 0.2, "formation_energy_eV_per_atom": -1.742, "structure_is_by_analogy": true}], "energy_above_that_mixture_meV_per_atom": 41}, "structure": {"cell": {"a": 8.306, "c": 19.519}, "sites": [["Na", "9d", 0.5, 0, 0.5], ["Ce", "9e", 0.5, 0, 0], ["Pa", "3a", 0, 0, 0], ["S", "6c", 0, 0, 0.2544], ["S", "18h", 0.1596, 0.8404, 0.0763]], "relaxed_in": "r²SCAN+rVV10", "before_relaxation": {"source": "a calculated one from the Alexandria database", "space_group": "R-3m", "cell": {"a": 8.254, "c": 20.049}, "sites": [["Na", "9d", 0.5, 0, 0.5], ["Ce", "9e", 0.5, 0, 0], ["Pa", "3a", 0, 0, 0], ["S", "6c", 0, 0, 0.2558], ["S", "18h", 0.1589, 0.8411, 0.074]]}}, "notes_on_the_results": {"notes": ["Through its 6 S, Na shares edges with 4 Na, 4 Ce and 2 Pa, and corners with 6 Ce. Through its 6 S, Ce shares edges with 4 Na, 4 Ce and 2 Pa, and corners with 6 Na. Through its 6 S, Pa shares edges with 6 Na and 6 Ce.", "The magnetic order is undecided, since the runs disagree on how the lowest states rank.", "The magnetic order is in doubt, since the runs that ranked the orders may have filled the orbitals differently.", "The band gap is direct, at Γ. Both edges of the gap belong to the majority spin. The valence bands are as high at the zone-boundary point k = (0, 0, 1.5), to within 0.01 eV. r²SCAN puts the filled 5f levels of protactinium too high and the empty ones too low, so the real gap may be much wider than r²SCAN's. Here k is in the reciprocal axes of the conventional cell.", "Spin–orbit coupling changes the gap by at most a third, and on average narrows the direct gaps by under a third of the least one, so the bands are taken not to be inverted by it."]}, "run_times": {"relaxation_and_ground_state": ["The learned potential PET-MAD, first guess at the structure, which DFT may not use (15 atoms): 15 s on 4 vCPUs (AMD EPYC).", "r²SCAN+rVV10 single point, 6 runs (15 atoms, spin-polarised): from 2.2 min (3×3×3 k-mesh, light settings) to 4.8 min (3×3×3 k-mesh) on 4 vCPUs (Intel Xeon), summing to 21 min.", "r²SCAN+rVV10 single point, 8 runs (spin-polarised): from 32 s (15 atoms, 4×4×4 k-mesh, light settings) to 7.2 min (30 atoms, 32 k-points, light settings) on 16 vCPUs, summing to 30 min.", "r²SCAN+rVV10 relaxation, with its SCF unconverged (15 atoms, 4×4×4 k-mesh, spin-polarised, 1 step): 4.2 min on 16 vCPUs (Intel Xeon).", "r²SCAN+rVV10 relaxation (15 atoms, 4×4×4 k-mesh, spin-polarised, 6 steps): 9.0 min on 16 vCPUs (Intel Xeon).", "r²SCAN+rVV10 single point (15 atoms, 3×3×3 k-mesh, light settings): 11 s on 4 vCPUs (Intel Xeon).", "r²SCAN+rVV10 single point with band energies, 3 runs (15 atoms, spin-polarised): from 1.8 min (3×3×3 k-mesh, bands at 14 k-points) to 4.0 min (98 k-points, bands at 13 k-points) on 16 vCPUs (AMD EPYC), summing to 8.4 min.", "r²SCAN+rVV10+SOC single point with band energies, 2 runs (15 atoms, 3×3×3 k-mesh): 3.9 min (bands at 14 k-points) and 9.3 min (with a search for the band edges over many further k-points) on 16 vCPUs.", "Together these used 19 vCPU-hours."]}}